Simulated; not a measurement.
{"material": "amorphous Mg₀.₆Be₀.₄O₁ on GaN", "family": "amorphous insulators on GaN and silicon carbide", "design": {"channel": "GaN", "host": "Mg", "guest": "Be", "share": 0.4, "nitrogen": 0}, "what": "one cell of amorphous Mg₀.₆Be₀.₄O₁", "formula": "Be28Mg42O70", "method": "Quenched from the melt with the learned potential PET-MAD, which also gave the vibrations, and relaxed with its cell in r²SCAN (our DFT code). The gap with vibrations is from one snapshot, so its difference from the gap at rest is noisy. A gap is at Γ. It passes over one filled level for every 20 anions, and up to as many empty ones that are spread over fewer than ten atoms. The optical permittivity is from r²SCAN in VASP.", "check_against_measurements": {"summary": "Barriers for holes were compared with 18 photoemission values from three groups, mostly of simple oxides on GaN. A change of insulator within one group's values was 0.63 eV off, against 1.03 eV for predicting no change, but among the metal oxides alone it was hardly better than predicting no change. Barriers for electrons failed the same check (1.6 eV off, no better than no change), and oxynitrides, the interface's own dipole and the other properties are unchecked.", "properties": {"barrier for holes": {"bar": "missed, with an error in a change of 0.63 eV, where 0.5 was allowed and predicting no change gives 1.03", "least_change_taken_as_resolved": "0.65 eV"}}, "failed": {"barrier for electrons": "an error in a change of 1.63 eV, against a bar of 0.50 and 1.60 for predicting no change"}}, "known_limit": "Against 12 measured cases on GaN and SiC, ten of this method's conduction edges were within about 0.8 eV, as often high as low. MgO's was about 3 eV too low, and that of an oxide of Al and Ti 1.5 eV too high. So a change in the barrier for electrons between insulators was no better than predicting none.", "caveats": ["By our own rule, a cell is partly crystallised if its cations' strongest Bragg peak is over half a perfect crystal's. Glassy ones have 0.15 to 0.4 of it, and some lie between.", "The hybrid's gaps of these glasses can miss those of real films by about 2 eV either way. Silica's is 9.9 eV against a measured 8.9 (Afanas'ev and Stesmans, 2000), and MgO's barriers on GaN are 2.3 eV for holes and 0.1 for electrons, against a measured 1.2 and 2.8 (Supardan and colleagues, 2019)."], "quench_ps": 15.0, "partly_crystallised": false, "density_g_cm3": 2.8, "optical_permittivity_zz": 2.796, "gap_ev": {"r2scan": 4.109, "hse06": 5.119, "dielectric_dependent_pbe0": 6.903, "dielectric_dependent_pbe0_with_vibrations": 6.475}, "cations": {"Be": {"anions_around": 3.607, "median_bond_angstrom": 1.623}, "Mg": {"anions_around": 4.714, "median_bond_angstrom": 2.02}}, "largest_force_left_ev_angstrom": 0.022, "structure_from_learned_potential": {"lattice_angstrom": [[11.238, 0.0, 0.0], [0.0, 11.238, 0.0], [0.0, 0.0, 11.238]], "sites_fractional": [["O", 0.0936, 0.2185, 0.936], ["O", 0.6234, 0.0894, 0.0693], ["O", 0.9486, 0.8817, 0.84], ["Mg", 0.6608, 0.2728, 0.9839], ["O", 0.9274, 0.9706, 0.2585], ["Mg", 0.5, 0.4415, 0.2773], ["O", 0.3817, 0.9259, 0.4459], ["O", 0.9701, 0.6063, 0.4127], ["O", 0.2229, 0.4598, 0.2104], ["O", 0.1626, 0.4714, 0.772], ["Mg", 0.1776, 0.8745, 0.7106], ["O", 0.204, 0.7431, 0.364], ["Mg", 0.0216, 0.0022, 0.1169], ["Be", 0.314, 0.0106, 0.5478], ["Be", 0.663, 0.2564, 0.5799], ["Mg", 0.0964, 0.388, 0.9347], ["Mg", 0.6983, 0.0367, 0.9114], ["Be", 0.2983, 0.4392, 0.8127], ["Mg", 0.6324, 0.5208, 0.0722], ["Mg", 0.9633, 0.6276, 0.0436], ["Mg", 0.0343, 0.4537, 0.4506], ["Mg", 0.7274, 0.3207, 0.2666], ["Mg", 0.206, 0.2945, 0.28], ["O", 0.018, 0.4332, 0.098], ["Mg", 0.7562, 0.7521, 0.1135], ["Mg", 0.1995, 0.185, 0.064], ["Be", 0.7888, 0.4908, 0.8959], ["O", 0.297, 0.7107, 0.0515], ["Be", 0.3435, 0.9567, 0.1055], ["O", 0.7125, 0.861, 0.9186], ["Mg", 0.6393, 0.7907, 0.3304], ["Be", 0.3234, 0.4045, 0.1236], ["O", 0.6042, 0.5754, 0.7001], ["O", 0.6782, 0.8912, 0.1882], ["O", 0.5711, 0.3565, 0.5849], ["O", 0.4968, 0.0267, 0.2551], ["Be", 0.9351, 0.0069, 0.7614], ["O", 0.5401, 0.007, 0.81], ["O", 0.2035, 0.4896, 0.5357], ["Mg", 0.0888, 0.7072, 0.4846], ["O", 0.5277, 0.7518, 0.8325], ["O", 0.7351, 0.8886, 0.4465], ["Mg", 0.213, 0.9155, 0.3765], ["O", 0.8137, 0.5417, 0.0277], ["O", 0.3775, 0.1383, 0.5897], ["O", 0.4834, 0.247, 0.9867], ["O", 0.6535, 0.4345, 0.9065], ["O", 0.0759, 0.1639, 0.1811], ["O", 0.621, 0.1319, 0.525], ["O", 0.8993, 0.7872, 0.031], ["Mg", 0.8813, 0.8439, 0.365], ["Mg", 0.4654, 0.2558, 0.4805], ["Be", 0.8043, 0.1534, 0.7416], ["Mg", 0.8768, 0.3727, 0.7284], ["O", 0.8581, 0.3841, 0.3686], ["O", 0.3123, 0.3088, 0.4197], ["Mg", 0.1868, 0.7611, 0.1857], ["Be", 0.7393, 0.6246, 0.7045], ["Be", 0.6081, 0.7726, 0.9418], ["O", 0.2996, 0.0527, 0.0197], ["Be", 0.0391, 0.9956, 0.5302], ["Be", 0.3064, 0.4415, 0.4532], ["Mg", 0.4547, 0.7534, 0.1236], ["O", 0.7897, 0.0044, 0.7109], ["Mg", 0.4751, 0.1906, 0.1686], ["Mg", 0.1081, 0.1566, 0.7723], ["O", 0.4451, 0.4849, 0.115], ["O", 0.1074, 0.7122, 0.6619], ["O", 0.081, 0.6837, 0.9209], ["Be", 0.5695, 0.9703, 0.1411], ["Be", 0.3885, 0.3129, 0.9208], ["O", 0.0706, 0.2921, 0.3903], ["O", 0.9319, 0.0858, 0.4766], ["O", 0.7898, 0.2509, 0.6291], ["Be", 0.1068, 0.5092, 0.1722], ["Be", 0.3147, 0.2045, 0.7086], ["O", 0.2912, 0.9155, 0.2227], ["Be", 0.8826, 0.4134, 0.0439], ["Be", 0.0158, 0.8108, 0.9537], ["O", 0.566, 0.8643, 0.5997], ["O", 0.3395, 0.9107, 0.6512], ["O", 0.3217, 0.2668, 0.1576], ["O", 0.4677, 0.9138, 0.0533], ["O", 0.9389, 0.1482, 0.7783], ["O", 0.8164, 0.3003, 0.1024], ["Mg", 0.5157, 0.0372, 0.6367], ["Mg", 0.3636, 0.6832, 0.3951], ["O", 0.383, 0.561, 0.7997], ["Mg", 0.9172, 0.2653, 0.4965], ["O", 0.3983, 0.6932, 0.5712], ["O", 0.66, 0.6648, 0.4579], ["Be", 0.5, 0.6364, 0.7672], ["Be", 0.136, 0.3954, 0.6483], ["O", 0.253, 0.8706, 0.8689], ["O", 0.8318, 0.7012, 0.2662], ["Mg", 0.1923, 0.2093, 0.499], ["Mg", 0.6667, 0.8668, 0.7461], ["Mg", 0.9636, 0.2917, 0.2303], ["Mg", 0.6191, 0.1023, 0.3522], ["Be", 0.2016, 0.7804, 0.9683], ["O", 0.9981, 0.3932, 0.6102], ["O", 0.6004, 0.6902, 0.0496], ["Be", 0.4278, 0.8348, 0.5647], ["Be", 0.6834, 0.7861, 0.5396], ["O", 0.6631, 0.4854, 0.2439], ["Mg", 0.7726, 0.0319, 0.5406], ["Be", 0.8972, 0.0726, 0.3432], ["Mg", 0.9106, 0.1989, 0.9456], ["Be", 0.4187, 0.9159, 0.3082], ["Mg", 0.4165, 0.8776, 0.8042], ["O", 0.2735, 0.0988, 0.7999], ["O", 0.7351, 0.1936, 0.855], ["O", 0.113, 0.866, 0.0482], ["Mg", 0.4691, 0.077, 0.9521], ["O", 0.0448, 0.9823, 0.6726], ["Be", 0.958, 0.6472, 0.2845], ["O", 0.0012, 0.8587, 0.4898], ["Mg", 0.7745, 0.5544, 0.3645], ["O", 0.7833, 0.1428, 0.3017], ["Mg", 0.2647, 0.6093, 0.657], ["O", 0.8375, 0.5514, 0.7694], ["O", 0.7709, 0.7508, 0.655], ["O", 0.3853, 0.3246, 0.7809], ["O", 0.4703, 0.7781, 0.2926], ["O", 0.2861, 0.4065, 0.9623], ["Mg", 0.3634, 0.5691, 0.9825], ["O", 0.1778, 0.0354, 0.4926], ["Mg", 0.5541, 0.4078, 0.7554], ["O", 0.5553, 0.2675, 0.3087], ["Be", 0.2566, 0.0081, 0.8976], ["O", 0.1887, 0.264, 0.661], ["Be", 0.8518, 0.8876, 0.9472], ["Mg", 0.5374, 0.5668, 0.5345], ["O", 0.0562, 0.6372, 0.1904], ["O", 0.8687, 0.0267, 0.0076], ["Mg", 0.0311, 0.5974, 0.7755], ["Mg", 0.78, 0.032, 0.1584], ["O", 0.4175, 0.5149, 0.4122], ["O", 0.9109, 0.3852, 0.9006], ["Mg", 0.9376, 0.8214, 0.6592]]}, "structure_after_r2scan": {"lattice_angstrom": [[11.05, -0.124, -0.087], [-0.124, 11.226, 0.098], [-0.087, 0.098, 11.444]], "sites_fractional": [["O", 0.0968, 0.2217, 0.935], ["O", 0.6249, 0.0903, 0.0695], ["O", 0.9519, 0.8857, 0.8449], ["Mg", 0.663, 0.2703, 0.983], ["O", 0.9304, 0.9742, 0.2617], ["Mg", 0.4989, 0.4468, 0.2768], ["O", 0.3805, 0.9269, 0.4459], ["O", 0.9665, 0.6063, 0.412], ["O", 0.227, 0.4601, 0.2077], ["O", 0.1601, 0.4705, 0.7687], ["Mg", 0.1781, 0.8785, 0.7112], ["O", 0.2031, 0.74, 0.3628], ["Mg", 0.0264, 0.9982, 0.1207], ["Be", 0.3147, 0.0115, 0.5453], ["Be", 0.662, 0.2565, 0.5797], ["Mg", 0.0973, 0.3908, 0.936], ["Mg", 0.6957, 0.0345, 0.9147], ["Be", 0.2975, 0.4407, 0.8127], ["Mg", 0.6359, 0.52, 0.071], ["Mg", 0.9632, 0.628, 0.0449], ["Mg", 0.0234, 0.4502, 0.4472], ["Mg", 0.7264, 0.3301, 0.2684], ["Mg", 0.2038, 0.2926, 0.2769], ["O", 0.0203, 0.4316, 0.095], ["Mg", 0.7565, 0.76, 0.1172], ["Mg", 0.2016, 0.1862, 0.0629], ["Be", 0.7902, 0.4863, 0.8933], ["O", 0.2989, 0.7087, 0.0534], ["Be", 0.3352, 0.956, 0.1059], ["O", 0.7149, 0.8614, 0.9187], ["Mg", 0.6388, 0.794, 0.3326], ["Be", 0.3256, 0.4053, 0.1231], ["O", 0.603, 0.5736, 0.6996], ["O", 0.678, 0.8939, 0.1902], ["O", 0.5697, 0.3555, 0.585], ["O", 0.4988, 0.0296, 0.2565], ["Be", 0.935, 0.0031, 0.7591], ["O", 0.5377, 0.0076, 0.8138], ["O", 0.203, 0.4903, 0.5344], ["Mg", 0.0918, 0.7014, 0.4851], ["O", 0.5314, 0.7503, 0.8298], ["O", 0.7391, 0.8879, 0.448], ["Mg", 0.2052, 0.9135, 0.3788], ["O", 0.8155, 0.5376, 0.0221], ["O", 0.3793, 0.1388, 0.5914], ["O", 0.4818, 0.2457, 0.9873], ["O", 0.6528, 0.4313, 0.9031], ["O", 0.0784, 0.164, 0.1782], ["O", 0.6209, 0.1331, 0.522], ["O", 0.9012, 0.7878, 0.0329], ["Mg", 0.8841, 0.8444, 0.3654], ["Mg", 0.4638, 0.2551, 0.4783], ["Be", 0.8029, 0.1502, 0.7436], ["Mg", 0.8791, 0.3709, 0.7283], ["O", 0.8477, 0.3882, 0.3825], ["O", 0.3083, 0.309, 0.4191], ["Mg", 0.1894, 0.7589, 0.1871], ["Be", 0.7403, 0.6222, 0.7035], ["Be", 0.6125, 0.7684, 0.939], ["O", 0.2943, 0.052, 0.0171], ["Be", 0.0393, 0.9935, 0.5284], ["Be", 0.304, 0.4418, 0.4516], ["Mg", 0.4593, 0.7539, 0.1255], ["O", 0.7849, 0.0043, 0.7118], ["Mg", 0.4764, 0.1927, 0.1681], ["Mg", 0.1108, 0.1656, 0.7758], ["O", 0.4487, 0.4851, 0.1125], ["O", 0.106, 0.7119, 0.6621], ["O", 0.0811, 0.6843, 0.9223], ["Be", 0.5677, 0.9733, 0.1445], ["Be", 0.3894, 0.3146, 0.9198], ["O", 0.0627, 0.2912, 0.3837], ["O", 0.9295, 0.0834, 0.4789], ["O", 0.7878, 0.2483, 0.6343], ["Be", 0.108, 0.5076, 0.1716], ["Be", 0.3154, 0.2026, 0.7051], ["O", 0.2848, 0.9211, 0.2255], ["Be", 0.8838, 0.4113, 0.0422], ["Be", 0.0175, 0.8122, 0.9539], ["O", 0.5694, 0.8668, 0.6008], ["O", 0.3413, 0.91, 0.6499], ["O", 0.323, 0.2681, 0.1586], ["O", 0.4627, 0.9164, 0.0601], ["O", 0.9416, 0.1438, 0.7776], ["O", 0.8119, 0.303, 0.1056], ["Mg", 0.5168, 0.0373, 0.6406], ["Mg", 0.3641, 0.6843, 0.3968], ["O", 0.3798, 0.5652, 0.7994], ["Mg", 0.9087, 0.2624, 0.4979], ["O", 0.3971, 0.6934, 0.5697], ["O", 0.6588, 0.6668, 0.4601], ["Be", 0.5011, 0.6347, 0.7663], ["Be", 0.1351, 0.3958, 0.6445], ["O", 0.2536, 0.8686, 0.8688], ["O", 0.8322, 0.7058, 0.2666], ["Mg", 0.1845, 0.2108, 0.4978], ["Mg", 0.6706, 0.8636, 0.747], ["Mg", 0.9588, 0.2804, 0.2266], ["Mg", 0.6216, 0.1089, 0.3523], ["Be", 0.2036, 0.7787, 0.9705], ["O", 0.9962, 0.387, 0.6063], ["O", 0.6015, 0.6905, 0.0484], ["Be", 0.4283, 0.8356, 0.5645], ["Be", 0.6838, 0.7868, 0.5407], ["O", 0.6647, 0.4933, 0.2428], ["Mg", 0.769, 0.028, 0.5442], ["Be", 0.8991, 0.073, 0.3462], ["Mg", 0.9144, 0.1944, 0.9407], ["Be", 0.4153, 0.9193, 0.3091], ["Mg", 0.4168, 0.8756, 0.8036], ["O", 0.2702, 0.095, 0.7965], ["O", 0.7382, 0.1908, 0.8575], ["O", 0.1179, 0.8644, 0.049], ["Mg", 0.4666, 0.0758, 0.9543], ["O", 0.0375, 0.9741, 0.6669], ["Be", 0.958, 0.6482, 0.2849], ["O", 0.0111, 0.8564, 0.4833], ["Mg", 0.7731, 0.5589, 0.3691], ["O", 0.7902, 0.1491, 0.2996], ["Mg", 0.2636, 0.6085, 0.6568], ["O", 0.84, 0.5486, 0.7673], ["O", 0.7732, 0.7498, 0.6555], ["O", 0.3853, 0.3267, 0.7825], ["O", 0.4675, 0.7808, 0.2921], ["O", 0.2875, 0.4079, 0.9594], ["Mg", 0.367, 0.5711, 0.9809], ["O", 0.1778, 0.0366, 0.4924], ["Mg", 0.5568, 0.4033, 0.7537], ["O", 0.5551, 0.271, 0.3087], ["Be", 0.2533, 0.0063, 0.8965], ["O", 0.1901, 0.2649, 0.6571], ["Be", 0.8551, 0.8906, 0.9498], ["Mg", 0.5358, 0.5658, 0.5363], ["O", 0.0546, 0.6328, 0.1923], ["O", 0.8719, 0.0268, 0.0116], ["Mg", 0.0312, 0.5995, 0.7792], ["Mg", 0.7823, 0.0381, 0.1589], ["O", 0.418, 0.5159, 0.4113], ["O", 0.9102, 0.3818, 0.9004], ["Mg", 0.9425, 0.8169, 0.6518]]}, "run_times": ["r²SCAN and HSE06 on the channel's crystal in our DFT code (4 atoms): 11 s on 16 vCPUs (Intel Xeon).", "melt, quench and vibrations of the glass with PET-MAD, 6 runs (140 atoms): 1,570 to 3,437 s each on 4 vCPUs (AMD EPYC, Intel Xeon).", "r²SCAN relaxation of the glass in our DFT code, 6 runs (140 atoms): 161 to 598 s each on 16 vCPUs (Intel Xeon).", "levels of the glass in our DFT code, once with HSE06 and twice with dielectric-dependent PBE0, 6 runs (140 atoms): 346 to 838 s each on 16 vCPUs (Intel Xeon).", "melt and quench of the insulator on the channel with PET-MAD, 10 runs (323 atoms): 619 to 3,010 s each on 16 vCPUs (AMD EPYC, Intel Xeon).", "r²SCAN relaxation of the stack in our DFT code, 10 runs (413 atoms): 394 to 1,127 s each on 16 vCPUs (Intel Xeon)."]}